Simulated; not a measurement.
{"formula": "Zr2Ru3Sb2", "space_group": "R3m", "property": "lattice thermal conductivity", "of": {"temperature_K": 300}, "method": {"name": "the phonons' Boltzmann equation with three-phonon, four-phonon and isotope scattering, and wave-like tunnelling between branches, on forces from r²SCAN", "program": "The DFT code, phono3py 4.13 and FourPhonon 1.3, with our own scripts for the force constants", "known_error": "In our test of r²SCAN near 300 K on 44 crystals that are bonded in three dimensions, it lay typically 13% above single crystals' measured values and 50% above polycrystals', and one in ten was off by a factor of 2."}, "notes": ["The conductivity is a mean over directions, for the perfect lattice as it is at 0 K, whether or not that survives to this temperature.", "The force constants were fitted to the forces in 178 randomly displaced supercells, with Born charges found by perturbation theory with r²SCAN.", "The strongest bonds set the cubic forces' share, which says little of a loosely held atom.", "The carriers' medians are weighted by the heat that each mode carries, and that of the free path needn't be the product of the other two. These medians follow whichever modes still carry the heat, so more scattering can raise them.", "Branches are counted from the lowest at each wavevector.", "The phonons' mesh has 1,521 wavevectors, and a listed mode's share of the heat is that of all its equivalent wavevectors together. The modes nearest Γ also stand for the longer waves that the mesh misses, so their shares, and those of the lowest frequencies, depend on the mesh.", "Tunnelling between branches is in the conductivity, and is left out of the shares of the heat and of the medians.", "The grains' walls are taken to scatter every phonon. The values by axis within one grain include tunnelling.", "The crystal is taken as perfectly ordered, and any mixing of its elements on one kind of site, as in a solid solution, would usually lower the conductivity, and greatly if their masses differ widely.", "An element's sites are numbered in the order in which the structure lists them.", "Wavevectors q are in the reciprocal axes of the conventional cell.", "The values leave out spin–orbit coupling."], "caution": "The crystal's structure or ground state is in some doubt; see the notes after the results.", "values": {"conductivity_W_per_m_K": 11, "conductivity_by_axis_W_per_m_K": {"a": 12, "b": 12, "c": 10}, "isotopically_pure_conductivity_W_per_m_K": 12, "conductivity_in_100_nm_grains_W_per_m_K": 7.6, "conductivity_by_axis_within_one_100_nm_grain_W_per_m_K": {"a": 8.0, "b": 8.0, "c": 6.8}, "frequency_below_which_heat_is_carried_in_100_nm_grains_cm-1": {"50%": 102, "90%": 178}, "percent_of_heat_by_the_lowest_three_branches_in_100_nm_grains": 54, "lattice_thermal_diffusivity_mm2_per_s": 5.3, "isochoric_heat_capacity_MJ_per_m3_K": 2.13, "heat_carriers": {"median_free_path_nm": 36, "median_speed_km_per_s": 2.7, "median_lifetime_ps": 13, "percent_of_heat_capacity_that_carries_half_the_heat": 2.7}, "frequency_below_which_heat_is_carried_cm-1": {"50%": 89, "90%": 170}, "percent_of_heat_by_frequency_cm-1": {"0 to 20": 3, "20 to 40": 14, "40 to 60": 11, "60 to 80": 15, "80 to 100": 15, "100 to 120": 13, "120 to 140": 10, "140 to 160": 5, "160 to 180": 6, "180 to 200": 4, "over 200": 3}, "percent_of_heat_by_branch": {"1": 18, "2": 22, "3": 25, "4": 6, "5": 9, "6": 4, "7 to 21": 17}, "modes_that_carry_the_most_heat": [{"branch": 3, "at": "q = (1/13, 0, 0)", "equivalent_wavevectors": 6, "frequency_cm-1": 37, "speed_km_per_s": 5.6, "lifetime_ps": 50, "percent_of_heat": 3.4}, {"branch": 3, "at": "q = (1/13, 0, 1/3)", "equivalent_wavevectors": 6, "frequency_cm-1": 47, "speed_km_per_s": 5.5, "lifetime_ps": 40, "percent_of_heat": 2.1}, {"branch": 2, "at": "q = (1/13, 0, 0)", "equivalent_wavevectors": 6, "frequency_cm-1": 21, "speed_km_per_s": 3.1, "lifetime_ps": 84, "percent_of_heat": 1.8}, {"branch": 3, "at": "q = (0, 1/13, 1/3)", "equivalent_wavevectors": 6, "frequency_cm-1": 46, "speed_km_per_s": 5.4, "lifetime_ps": 33, "percent_of_heat": 1.7}, {"branch": 1, "at": "q = (1/13, 0, 0)", "equivalent_wavevectors": 6, "frequency_cm-1": 20, "speed_km_per_s": 3.0, "lifetime_ps": 83, "percent_of_heat": 1.6}, {"branch": 3, "at": "q = (1/13, 1/13, 1/3)", "equivalent_wavevectors": 12, "frequency_cm-1": 69, "speed_km_per_s": 5.2, "lifetime_ps": 19, "percent_of_heat": 1.5}, {"branch": 3, "at": "q = (0, 0, 1/3)", "equivalent_wavevectors": 2, "frequency_cm-1": 28, "speed_km_per_s": 5.5, "lifetime_ps": 78, "percent_of_heat": 1.3}, {"branch": 2, "at": "q = (0, 1/13, 1/3)", "equivalent_wavevectors": 6, "frequency_cm-1": 26, "speed_km_per_s": 3.1, "lifetime_ps": 63, "percent_of_heat": 1.1}], "heat_capacity_weighted_anharmonic_linewidth_percent_of_frequency": 0.39, "cubic_forces_at_classical_thermal_displacements_percent_of_harmonic": 12, "four_phonon_percent_of_heat_carrying_phonons_scattering": 5, "tunnelling_percent_of_conductivity": 1}, "structure": {"cell": {"a": 4.504, "c": 21.958}, "sites": [["Zr", "3a", 0, 0, 0], ["Zr", "3a", 0, 0, 0.4922], ["Ru", "3a", 0, 0, 0.1245], ["Ru", "3a", 0, 0, 0.6185], ["Ru", "3a", 0, 0, 0.8729], ["Sb", "3a", 0, 0, 0.2511], ["Sb", "3a", 0, 0, 0.7433]], "relaxed_in": "r²SCAN", "starting_structure": "a calculated one from the Open Quantum Materials Database"}, "ground_state": {"method": "r²SCAN", "program": "dft", "energy_above_hull_meV_per_atom": 0, "magnetic_order": "none"}, "notes_on_the_results": {"notes": ["The conductivity would be 6% higher without four-phonon scattering, and 1% lower in the relaxation-time approximation.", "Our own correction for the longest sound waves, which phono3py's mesh samples poorly, gives 7% of the conductivity.", "By the fitted force constants, the lowest optical mode at Γ is 121 cm⁻¹, moving the atoms mostly perpendicular to c, with 45% of its kinetic energy on Sb (24% on Sb1 and 22% on Sb2), 42% on Ru (24% on Ru2 and 18% on Ru1) and 13% on Zr; and the lowest mode of the waves that double the cell, at q = (0, 0, 3/2), is 60 cm⁻¹, moving the atoms mostly perpendicular to c, with 54% of its kinetic energy on Ru (23% on Ru3 and 17% on Ru2), 27% on Sb (23% on Sb1) and 19% on Zr (16% on Zr2). A mode can be low because its atoms are heavy, so these shares needn't show which atom is held most loosely.", "A separate calculation of its harmonic spectrum, by frozen waves, found no imaginary mode at its own wavevectors.", "The remaining notes are on the crystal's structure and ground state.", "Without spin–orbit coupling, a narrow gap in r²SCAN of a compound of Sb, Te, Hg or Tl can be too wide as well as too narrow."]}, "run_times": {"this_property": ["Drawing of randomly displaced supercells: 2 s on 4 vCPUs (AMD EPYC).", "r²SCAN single point, 156 runs: from 16 s (21 atoms, 16 k-points) to 41 s (35 atoms, 12 k-points) on 4 vCPUs (AMD EPYC), summing to 74 min.", "r²SCAN single point, 26 runs: from 10 s (28 atoms, 24 k-points) to 20 s (35 atoms, 18 k-points) on 16 vCPUs (AMD EPYC), summing to 6.2 min.", "r²SCAN DFPT permittivity and Born charges with their ground state (7 atoms, 196 k-points, further k-points of its own for the field's response): 26 s on 16 vCPUs (AMD EPYC).", "phono3py and FourPhonon, phonon Boltzmann transport with three-phonon scattering and randomly sampled four-phonon processes, after a fit of force constants to given forces (7 atoms, 1,521 three-phonon q-points): 6.6 min on 16 vCPUs (AMD EPYC).", "Together these used 8.5 vCPU-hours."]}}